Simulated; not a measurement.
{"formula": "CuInAl4Se8", "space_group": "C2", "property": "piezoelectric response", "method": {"name": "r²SCAN, from the Berry phases and stresses of strained cells, the Born charges and the vibrations at Γ, at 0 K", "program": "dft", "known_error": "In our tests of r²SCAN on three crystals like wurtzite, d₃₃ was 2 to 20% from the measured one, and a soft crystal's coefficients, or those whose electrons' and atoms' parts largely cancel, can be much further off."}, "notes": ["The coefficients are the independent ones of one domain, in Voigt's notation, with x along a and y in the plane of a and b. e is for a held strain, and d for a free crystal. Both change sign in the inverted crystal.", "The remaining notes are on the crystal's structure and ground state.", "r²SCAN puts Cu's and Ag's filled d levels too high, so such a compound's gap is typically 0.6 to 1.1 eV too narrow, and can close."], "caution": "Some of these results are doubtful; see the notes after them.", "values": {"largest_longitudinal_e_C_per_m2": 0.16, "largest_longitudinal_d_pC_per_N": 2.3, "largest_shear_d_pC_per_N": 4.8, "size_of_hydrostatic_d_pC_per_N": 0.2, "largest_longitudinal_g_mV_m_per_N": 29.4, "largest_thickness_coupling_k2_percent": 0.4, "largest_shear_thickness_coupling_k2_percent": 0.7, "largest_clamped_film_e31f_C_per_m2": 0.18, "largest_harvesting_figure_GPa": 0.4, "e_C_per_m2": {"e14": -0.01, "e16": 0.12, "e21": 0.16, "e22": -0.04, "e23": -0.14, "e25": -0.02, "e34": -0.12, "e36": -0.03}, "d_pC_per_N": {"d14": -0.3, "d16": 3.3, "d21": 2.9, "d22": -1.4, "d23": -1.7, "d25": -1.4, "d34": -3.4, "d36": -0.7}, "elastic_constants_GPa": {"C11": 78.2, "C12": 34.6, "C13": 12.2, "C22": 63.3, "C23": 33.3, "C33": 78.3, "C44": 35.3, "C55": 16.3, "C66": 35.3, "C15": 0.9, "C25": -0.1, "C35": -1.1, "C46": 0.1}}, "structure": {"cell": {"a": 7.99, "b": 10.883, "c": 7.978, "beta": 90.19}, "sites": [["Cu", "2a", 0, 0, 0], ["In", "2b", 0, 0.5038, 0.5], ["Al", "2a", 0, 0.5122, 0], ["Al", "2b", 0, 0.9911, 0.5], ["Al", "4c", 0.2408, 0.7522, 0.2392], ["Se", "4c", 0.0049, 0.3655, 0.233], ["Se", "4c", 0.0053, 0.8722, 0.7486], ["Se", "4c", 0.2315, 0.139, 0.4965], ["Se", "4c", 0.2495, 0.6289, 0.9953]], "relaxed_in": "r²SCAN", "starting_structure": "a guess, made by putting other elements into another crystal's structure, and relaxing or resizing it with learned potentials"}, "ground_state": {"method": "r²SCAN", "program": "dft", "energy_above_hull_meV_per_atom": 0, "magnetic_order": "none"}, "notes_on_the_results": {"notes": ["The longitudinal e is largest in size along (x, y, z) = (0.06, 0.61, 0.79), at −0.16 C/m². Of that, +0.56 comes from the electrons with the atoms held, and −0.72 from the atoms' shifts.", "A plate's most nearly longitudinal thickness vibration has a coupling k² of up to 0.4%, with the plate's normal along (x, y, z) = (0.07, 0.61, 0.79). Along it, the static permittivity with the cell held is 8.9, and the stiffness against stretching is 88 GPa. A shear thickness vibration's k² is up to 0.7%, with the normal along (x, y, z) = (−0.48, 0.70, 0.53). Its motion is along (x, y, z) = (0.72, −0.06, 0.69), with an e of 0.14 C/m² in size and a stiffness at zero field of 34.0 GPa. The static permittivity along that normal is 9.0.", "In a film that its substrate holds in the plane, the transverse coefficient e₃₁,f, which is the charge on its faces for a stretch in the plane, is up to 0.18 C/m² in size, with the film's normal along b. With that normal, e₃₁,f is +0.18 C/m² for a stretch along (x, y, z) = (1.00, 0.00, −0.06), against −0.12 for one across that. Of the +0.18, −0.50 comes from the electrons with the atoms held, and +0.68 from the atoms' shifts, to which the vibration at 300 cm⁻¹ (76% Al and 23% Se, by kinetic energy) gives +0.39. The harvesting figure e₃₁,f²/ε is up to 0.40 GPa, with the normal along b, where the film's relative permittivity is 9.1.", "In size, the largest longitudinal d is 2.3 pC/N, along (x, y, z) = (0.08, 0.67, 0.74). The largest voltage coefficient g of a plate with electrodes on its faces, which is d over the free crystal's permittivity, both along its normal, is 29.4 mV m/N, along (x, y, z) = (0.08, 0.66, 0.74). The largest shear coefficient of any cut is 4.8 pC/N in size, with the field along b, and the shear in the plane normal to the field. The hydrostatic coefficient, which is the polarisation that an equal pressure on all sides gives, is 0.2 pC/N in size. For a field along the polar axis, in whichever sense gives the larger result, the least of the three principal strain coefficients is −1.8 pC/N.", "The electrons' and the atoms' parts largely cancel, so e and the figures that follow from it are rough."]}, "run_times": {"this_property": ["r²SCAN DFPT Γ-point phonons, permittivity and Born charges with their ground state (14 atoms, 60 k-points, further k-points of its own for the field's response): 2.1 min on 16 vCPUs (AMD EPYC).", "r²SCAN single point with Berry-phase polarisation, 9 runs (14 atoms, 294 k-points): 19 to 97 s each on 16 vCPUs, summing to 6.9 min.", "Together these used 2.4 vCPU-hours."]}}